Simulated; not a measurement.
{"formula": "LuRu2", "space_group": "P6_3/mmc", "property": "electron–phonon coupling and superconductivity", "method": {"name": "An attempt at harmonic phonons and their coupling to the electrons by linear response in r²SCAN, without spin–orbit coupling, and then at the isotropic Eliashberg equations, with an assumed μ* of 0.13, the conventional value (arXiv:cond-mat/9604124), which we take at the phonons' root mean square energy", "program": "dft", "known_error": "In our tests on 39 superconductors it gave 0.3 to 5.5 times the measured transition temperature, and typically 1.3 times, on 20 its λ was typically 1.5 times the value inferred from experiment, and a few metals that hardly superconduct, or don't, got transitions of up to 12 K."}, "notes": ["The DFT code relaxed the crystal again in r²SCAN, where its volume is the same. Linear response gave its harmonic phonons and their coupling to the electrons, on a mesh that stands for a supercell 16 Å wide. The electrons' smearing of 0.4 eV, with which the phonons were calculated, can hide a weak charge-density wave. For the sums over the Fermi surface, the phonons and their coupling were interpolated onto a much denser mesh."], "caution": "Some of these results are doubtful; see the notes after them.", "structure": {"cell": {"a": 5.177, "c": 8.783}, "sites": [["Lu", "4f", "1/3", "2/3", 0.067], ["Ru", "2a", 0, 0, 0], ["Ru", "6h", 0.8284, 0.6568, 0.25]], "relaxed_in": "r²SCAN", "starting_structure": "a calculated one from the Materials Project"}, "values": {"electron_phonon_coupling_lambda": null, "superconducting_temperature_K": null}, "ground_state": {"method": "r²SCAN", "program": "dft", "energy_above_hull_meV_per_atom": 0, "magnetic_order": "ferromagnetic", "kind_of_order_is_decided_in_this_method": false}, "notes_on_the_results": {"notes": ["No value is given. The ground state has moments, which a run in PBEsol didn't keep, and this calculation is of the crystal without them.", "The run's numbers follow all the same. They may be far off.", "Coupling: λ = 0.87, with 1.05 states per eV per atom at r²SCAN's Fermi level. The phonons that couple have a logarithmic mean of 14.0 meV and a root mean square of 16.1 meV, so λ⟨ω²⟩ = 224 meV². That product goes inversely as the mass of the atoms that move, so it weighs light atoms most, and compares the strength of scattering only between crystals of like masses. The highest phonon is 33.8 meV.", "Phonons under 14.6 meV give half of λ. By wavevector, the 44% of the zone that couples most strongly gives half. The three lowest of the 36 branches give 10%. By the atoms that move, Lu gives 0.30 and Ru gives 0.57.", "Transition: the isotropic Eliashberg equations give 7.2 K with an assumed repulsion of μ* = 0.13 at the phonons' root mean square energy, 9.0 K with 0.10 and 5.6 K with 0.16. McMillan's formula gives 7.5 K, and Allen and Dynes's 7.8 K.", "The anisotropic equations, which let the gap vary over the Fermi surface as it can in a clean crystal, and follow the density of states away from the Fermi level, give 8.1 K. At a quarter of that temperature, the middle 90% of the states at the Fermi level have gaps of 0.78 to 1.56 meV, a spread of 63% of their mean.", "The coupling makes the electrons 1 + λ = 1.87 times as heavy, and with that their heat capacity over the temperature is γ = 13.90 mJ/(mol K²) per formula unit. The bands alone give a plasma energy of E = 4.0 eV and a Fermi speed of v = 0.32 × 10⁶ m/s, in the mean over directions. Without defects, the London penetration depth is then ħc√(1 + λ)/E = 67 nm. Mitrović's fit gives a superconducting gap of Δ = 1.16 meV for the isotropic transition, and so a coherence length of ħv/(πΔ(1 + λ)) = 30.6 nm.", "With an eighth of the points on the mesh for the Fermi surface, λ comes out within 1%, and the transition 0.1 K lower. The full mesh's density of states is within 3% of the converged one. The phonons' own mesh wasn't refined. At q = (0.5, 0, 0) and q = (0.5, 0, 0.5) in the reciprocal axes of the cell that is given, where a distortion would double the primitive cell, the phonons are merely interpolated, so an instability there could be missed.", "The remaining notes are on the crystal's structure and ground state.", "Learned potentials relaxed some other structures of this formula and put them higher, and DFT didn't calculate them, so one may still be lower.", "The magnetic order is undecided, since the lowest states are too close to rank with confidence. DFT often gives a metal weak moments that the real one lacks, so this one's may not be real."]}, "run_times": {"this_property": ["r²SCAN single point, 2 runs (12 atoms): 12 s (75 k-points) and 41 s (600 k-points) on 4 vCPUs (Intel Xeon).", "r²SCAN relaxation (12 atoms, 245 k-points, 4 steps): 19 s on 16 vCPUs (Intel Xeon).", "r²SCAN DFPT electron–phonon coupling with its ground state, Boltzmann resistivity and Eliashberg equations (12 atoms, 144 k-points, 18-point q-mesh, 3,888-point fine k- and q-mesh): 27 min on 60 vCPUs (Intel Xeon).", "Together these used 27 vCPU-hours."]}}